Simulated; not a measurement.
{"formula": "LaMgON", "space_group": "Pca2_1", "property": "second-order optical susceptibility", "method": {"name": "r²SCAN perturbation theory to third order, for the electrons at low frequency with the ions held", "program": "The DFT code, with our own scripts for the figures over directions", "known_error": "In our tests on 17 crystals with gaps over 1.5 eV in r²SCAN, a main entry was typically 15% from the one measured with infrared light and at worst 3 times it, in NaNO₂, and small entries were far rougher."}, "notes": ["The response has local fields but no excitons, and keeps r²SCAN's own gap, which is about 1.8 eV on its k-mesh, though a mesh can miss the band edges.", "d is half of χ⁽²⁾, in Voigt's notation with x, y and z along a, b and c. Symmetry, and Kleinman's at low frequency, gives the entries that aren't listed, and all change sign in the inverted crystal.", "A powder's d is Kurtz and Perry's root mean square over orientations, which ignores phase matching. The largest d is a size, without its sign.", "The remaining notes are on the crystal's structure and ground state.", "The gap in r²SCAN is typically 20 to 30% too narrow, by our tests."], "structure": {"cell": {"a": 5.748, "b": 8.114, "c": 5.39}, "sites": [["La", "4a", 0.0286, 0.1527, 0], ["Mg", "4a", 0.0659, 0.6023, 0.0156], ["O", "4a", 0.1163, 0.5799, 0.3775], ["N", "4a", 0.0457, 0.1484, 0.473]], "relaxed_in": "r²SCAN", "starting_structure": "a calculated one from the Open Quantum Materials Database"}, "values": {"powder_d_pm_per_V": 5.05, "largest_d_with_pump_and_harmonic_polarised_alike_pm_per_V": 9.0, "light_polarised_for_that_d": "along c", "d_pm_per_V": {"d33": -9.0, "d31": -3.87, "d32": -0.16}, "refractive_indices_for_light_polarised": {"along a": 2.366, "along b": 2.166, "along c": 2.34}, "miller_ratio_pm_per_V": 0.066}, "ground_state": {"method": "r²SCAN", "program": "dft", "energy_above_hull_meV_per_atom": 87, "magnetic_order": "none"}, "notes_on_the_results": {"notes": ["Miller's ratio is the powder's d over the cube of the mean linear susceptibility. The run bounds its own numerical error at 0.11 pm/V in an entry of d."]}, "run_times": {"this_property": ["r²SCAN DFPT Raman tensors and χ⁽²⁾ with their ground state (16 atoms, 60 k-points, 144-point k-mesh for the density and further k-points of its own for the field's response): 5.6 min on 16 vCPUs (Intel Xeon)."]}}